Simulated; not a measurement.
{"formula": "C30H24CdN4O8", "space_group": "P-1", "property": "band gap under pressure", "method": {"name": "r²SCAN+rVV10, from cells of slightly less and more volume with the shape and atoms relaxed, at 0 K", "program": "dft", "known_error": "In our tests of r²SCAN on nine mostly stiff crystals without moments, the gap's dE/d ln V was on average 1.0 eV from the measured one and its dE/dP 7 meV per GPa, though a soft crystal's error per GPa can be many times that."}, "notes": ["Its molecules, chains or layers are only weakly bound to one another, so the modulus, and any slope per GPa, is rough.", "The remaining notes are on the crystal's structure and ground state.", "The gap in r²SCAN+rVV10 is typically 20 to 30% too narrow, by our tests."], "caution": "Some of these results are doubtful; see the notes after them.", "structure": {"cell": {"a": 8.487, "b": 9.474, "c": 9.407, "alpha": 103.8, "beta": 103.28, "gamma": 108.87}, "sites": [["N", "2i", 0.0119, 0.8121, 0.8019], ["N", "2i", 0.1823, 0.9209, 0.4689], ["H", "2i", 0.0652, 0.7286, 0.1784], ["H", "2i", 0.0662, 0.9181, 0.4028], ["H", "2i", 0.1742, 0.1632, 0.3626], ["H", "2i", 0.1931, 0.1882, 0.8497], ["H", "2i", 0.1934, 0.3782, 0.579], ["H", "2i", 0.179, 0.5277, 0.0798], ["H", "2i", 0.2053, 0.5576, 0.747], ["H", "2i", 0.2012, 0.7732, 0.9493], ["H", "2i", 0.2868, 0.2427, 0.0314], ["H", "2i", 0.4194, 0.4955, 0.2566], ["H", "2i", 0.4435, 0.0875, 0.8413], ["H", "2i", 0.4552, 0.3391, 0.4656], ["Cd", "1a", 0, 0, 0], ["C", "2i", 0.0025, 0.565, 0.5631], ["C", "2i", 0.0947, 0.2306, 0.3435], ["C", "2i", 0.1043, 0.3522, 0.4647], ["C", "2i", 0.1149, 0.612, 0.7154], ["C", "2i", 0.1153, 0.7343, 0.8302], ["C", "2i", 0.1712, 0.7143, 0.255], ["C", "2i", 0.2359, 0.6036, 0.2007], ["C", "2i", 0.2455, 0.0197, 0.6193], ["C", "2i", 0.2451, 0.8107, 0.4116], ["C", "2i", 0.3724, 0.585, 0.3005], ["C", "2i", 0.3829, 0.794, 0.5141], ["C", "2i", 0.3905, 0.008, 0.7219], ["C", "2i", 0.4058, 0.1222, 0.2116], ["C", "2i", 0.4434, 0.6781, 0.4553], ["C", "2i", 0.4532, 0.8965, 0.6728], ["O", "2i", 0.1756, 0.221, 0.9506], ["O", "2i", 0.1737, 0.1123, 0.6604], ["O", "2i", 0.2546, 0.0105, 0.1611], ["O", "2i", 0.4513, 0.2449, 0.1764]], "relaxed_in": "r²SCAN+rVV10", "starting_structure": "a measured one from the Crystallography Open Database"}, "values": {"gap_slope_with_pressure_meV_per_GPa": -34.4, "gap_slope_with_log_volume_eV": 0.43, "least_direct_gap_slope_with_log_volume_eV": 0.36, "hydrostatic_bulk_modulus_GPa": 12.6}, "ground_state": {"method": "r²SCAN+rVV10", "program": "dft", "energy_above_hull_meV_per_atom": 167, "band_gap_eV": 2.62, "magnetic_order": "none"}, "notes_on_the_results": {"notes": ["With 2% less and more volume (steps of 0.02 in ln V), and the shape and atoms relaxed, the pressure changes by +0.27 and −0.23 GPa, which is a bulk modulus of 12.6 GPa. Each 1% of volume changes a by 0.16%, b by 0.31% and c by 0.60%, and the angles too.", "The r²SCAN+rVV10 gap changes by −9 meV when squeezed and by +8 meV when stretched, so dE/d ln V is 0.43 eV and dE/dP is −34.4 meV per GPa.", "The least direct gap changes by −8 meV when squeezed and by +7 meV when stretched, so its dE/d ln V is 0.36 eV and its dE/dP is −28.3 meV per GPa.", "A slope of under 1 eV in the volume is within the method's error, so even its sign is unsure."]}, "run_times": {"this_property": ["r²SCAN+rVV10 relaxation in a fixed cell, 11 runs (67 atoms, 80 k-points): from 55 s (2 steps) to 2.4 min (9 steps) on 16 vCPUs (AMD EPYC), summing to 19 min.", "r²SCAN+rVV10 single point with band energies, 3 runs (67 atoms, 18 k-points, bands at 66 k-points): 26 to 30 s each on 16 vCPUs (AMD EPYC), summing to 85 s.", "Together these used 5.4 vCPU-hours."]}}